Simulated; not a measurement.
{"formula": "Ba2CaAs2", "space_group": "P2_1/c", "property": "Bader charges", "method": {"name": "r²SCAN+rVV10, with Bader's analysis of the density", "program": "our DFT code", "known_error": "In our tests on over 100 crystals, our DFT code's and VASP's mean charges of an element differed by 0.01 e in the median, and by about 0.3 e at most, in perchlorates, where our DFT code's match a calculation with all the electrons."}, "notes": ["Sites are numbered by element in the order of the structure's list, and are given only where an element's atoms differ by 0.05 e or more.", "A Bader charge is not an oxidation state: in a salt it's usually smaller, and in an alloy it also counts how the atoms share the space.", "Our own script averages the atoms' charges, and gives any maximum of the density on a bond between two like atoms of a non-metal or metalloid to those atoms.", "The remaining notes are on the crystal's structure and ground state.", "The gap in r²SCAN+rVV10 is typically 20 to 30% too narrow, by our tests."], "values": {"mean_charges_e": {"Ba": 1.3, "Ca": 1.35, "As": -1.98}, "charges_of_unlike_sites_e": {"As1": -1.94, "As2": -2.01}, "mean_basin_volumes_Å3": {"Ba": 31.8, "Ca": 15.2, "As": 48.5}}, "structure": {"cell": {"a": 10.068, "b": 8.456, "c": 8.332, "beta": 97.47}, "sites": [["Ba", "4e", 0.0739, 0.2269, 0.0325], ["Ba", "4e", 0.3236, 0.6628, 0.9488], ["Ca", "4e", 0.376, 0.0947, 0.8499], ["As", "4e", 0.127, 0.563, 0.2397], ["As", "4e", 0.4034, 0.1077, 0.2012]], "relaxed_in": "r²SCAN+rVV10", "starting_structure": "a calculated one from the Alexandria database"}, "ground_state": {"method": "r²SCAN+rVV10", "program": "our DFT code", "energy_above_hull_meV_per_atom": 4, "magnetic_order": "none"}, "run_times": {"this_property": ["Our DFT code, r²SCAN+rVV10 single point with Bader charges (20 atoms, 60 k-points): 26 s on 16 vCPUs (AMD EPYC)."]}}